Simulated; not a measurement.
{"formula": "Au3SnSb3", "space_group": "P-1", "property": "Mössbauer parameters", "of": {"nucleus": "119Sn"}, "method": {"name": "r²SCAN+rVV10", "program": "dft", "known_error": "In our tests its isomer shifts missed 27 measured ones by 0.12 mm/s on average, and its splittings were typically a quarter off, and too large for tin(II)."}, "notes": ["The parameters are for atoms at rest. Velocities are for the γ ray of 23.87 keV. The splitting has the sign of eQVzz, for the excited level's tabulated quadrupole moment Q of −132 mb (Stone, IAEA, INDC(NDS)-0833, 2021).", "The isomer shift is against CaSnO₃ or SnO₂, from the density at the nucleus by a straight line that is fitted to the measured shifts of 27 sites. How well it ranks similar crystals hasn't been tested.", "Spin–orbit coupling is left out, which can move the gradients at and beside Au, Sn and Sb. In our tests it moved some heavy elements' by next to nothing, and Bi's in Bi₂Se₃ by over half."], "values": {"sites": {"Sn": {"isomer_shift_mm_per_s": 2.63, "quadrupole_splitting_mm_per_s": 0.72, "Vzz_1e21_V_per_m2": -8.45, "asymmetry": 0.38, "Vzz_axis": "at 17° to its shortest bond (to Au)"}}}, "structure": {"cell": {"a": 6.964, "b": 7.706, "c": 8.336, "alpha": 117.25, "beta": 97.4, "gamma": 108.56}, "sites": [["Au", "2i", 0.1898, 0.1553, 0.3845], ["Au", "2i", 0.2147, 0.861, 0.8057], ["Au", "2i", 0.3061, 0.5085, 0.0886], ["Sn", "2i", 0.4381, 0.2455, 0.172], ["Sb", "2i", 0.127, 0.7723, 0.0789], ["Sb", "2i", 0.1956, 0.5333, 0.4335], ["Sb", "2i", 0.2775, 0.1752, 0.7198]], "relaxed_in": "r²SCAN+rVV10", "starting_structure": "a calculated one from the Alexandria database"}, "ground_state": {"method": "r²SCAN+rVV10", "program": "dft", "energy_above_hull_meV_per_atom": 134, "magnetic_order": "none"}, "notes_on_the_results": {"notes": ["By Löwdin's projections, Sn's valence shell holds 1.73 s and 2.47 p electrons, of which the p orbital along the axis of Vzz holds 0.90 electrons, and the two across it 0.79 each on average. These counts move charge from anions to cations, so they compare only between sites with like neighbours, and to about 0.03 electron. In our tests an imbalance of under 0.2 electron followed the gradient poorly. In a few test crystals an s electron was worth about +3.6 mm/s of shift, and a p electron −0.4."]}, "run_times": {"this_property": ["r²SCAN+rVV10 single point with electric field gradients, 2 runs (14 atoms): 50 s (252 k-points) and 73 s (576 k-points) on 16 vCPUs (Intel Xeon).", "r²SCAN+rVV10 single point (14 atoms, 252 k-points): 54 s on 16 vCPUs (Intel Xeon).", "Together these used 47 vCPU-minutes."]}}